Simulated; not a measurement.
{"formula": "ScMo2", "space_group": "Fd-3m", "property": "electric field gradients and quadrupole couplings", "method": {"name": "r²SCAN", "program": "dft", "known_error": "In our tests on 74 crystals, 83 quadrupole couplings of various elements lay typically 10% from the measured ones, and within 25% four times in five, though small ones can be far off."}, "notes": ["The gradients are for atoms at rest. Vzz is the tensor's principal value of largest size. A coupling is the size of eQVzz/h, for the isotope's tabulated quadrupole moment Q (Stone, IAEA, INDC(NDS)-0833, 2021)."], "structure": {"origin_choice": 2, "cell": {"a": 7.575}, "sites": [["Sc", "8a", 0.125, 0.125, 0.125], ["Mo", "16d", 0.5, 0.5, 0.5]], "relaxed_in": "r²SCAN", "starting_structure": "a calculated one from the Open Quantum Materials Database"}, "values": {"sites": {"Sc": {"Vzz_1e21_V_per_m2": 0.0}, "Mo": {"Vzz_1e21_V_per_m2": -2.19, "asymmetry": 0.0, "Vzz_axis": "along ⟨111⟩", "isotope": "95Mo", "quadrupole_coupling_size_MHz": 1.17, "highest_NQR_line_MHz": 0.35}}}, "ground_state": {"method": "r²SCAN", "program": "dft", "energy_above_hull_meV_per_atom": 22, "magnetic_order": "none"}, "notes_on_the_results": {"notes": ["Among the atoms of Mo, Vzz lies along 4 different directions.", "By Löwdin's projections, Mo's d orbitals hold 5.42 electrons, and dxy + dx²−y² − (dxz + dyz)/2 − dz² is 0.00, with z along the axis of Vzz. These counts move charge from anions to cations, so they compare only between sites with like neighbours, and to about 0.03 electron. A positive imbalance makes Vzz more positive, but uneven p orbitals, which aren't counted, often outweigh it."]}, "run_times": {"this_property": ["r²SCAN single point with electric field gradients, 2 runs (6 atoms): 5 s (12×12×12 k-mesh) and 14 s (15×15×15 k-mesh) on 4 vCPUs (Intel Xeon).", "r²SCAN single point (6 atoms, 9×9×9 k-mesh): 6 s on 4 vCPUs (Intel Xeon).", "Together these used 1.7 vCPU-minutes."]}}